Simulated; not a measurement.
{"formula": "V3AlC2", "space_group": "P6_3/mmc", "property": "phonon-limited electrical resistivity", "method": {"name": "Harmonic phonons and their coupling to the electrons by linear response in r²SCAN, without spin–orbit coupling, and then the Boltzmann equation, whose result our own script scales to the converged plasma energy", "program": "dft", "known_error": "In our tests it gave 0.35 to 1.6 times the measured resistivities of 37 compounds, and typically 0.85 times."}, "notes": ["The mesh of phonons stands for a supercell 12 Å wide. The electrons' smearing of 0.4 eV, with which the phonons were calculated, can hide a weak charge-density wave. For the sums over the Fermi surface, the phonons and their coupling were interpolated onto a much denser mesh.", "The resistivity that is given without an axis is the inverse of the conductivity's mean over directions, the mean free path is a mean too, and the plasma energy a root mean square.", "In our tests on 20 superconductors, λ in r²SCAN was typically 1.5 times the value inferred from experiment."], "values": {"resistivity_300K_microohm_cm": 23, "resistivity_by_axis_300K_microohm_cm": {"a": 18, "c": 57}, "resistivity_rise_300K_percent_per_K": 0.51, "resistivity_77K_microohm_cm": 1.1, "resistivity_of_8nm_wire_along_best_of_three_axes_300K_microohm_cm": 29, "current_weighted_mean_free_path_300K_nm": 6.9, "drude_lifetime_300K_fs": 18, "electronic_thermal_conductivity_by_wiedemann_franz_300K_W_per_m_K": 31, "plasma_energy_eV": 3.4, "plasma_energy_by_axis_eV": {"a": 4.0, "c": 2.0}, "root_mean_square_fermi_speed_1e6_m_per_s": 0.33, "states_of_both_spins_at_fermi_level_per_eV_per_atom": 0.46, "electron_phonon_coupling_lambda": 0.27, "transport_electron_phonon_coupling": 0.33, "phonon_energy_below_which_half_of_the_transport_coupling_lies_meV": 39, "phonon_energy_below_which_half_of_the_resistivity_at_77K_lies_meV": 28}, "structure": {"cell": {"a": 2.905, "c": 17.859}, "sites": [["V", "2a", 0, 0, 0], ["V", "4f", "1/3", "2/3", 0.129], ["Al", "2b", 0, 0, 0.25], ["C", "4f", "1/3", "2/3", 0.5692]], "relaxed_in": "r²SCAN", "starting_structure": "a calculated one from the Open Quantum Materials Database"}, "ground_state": {"method": "r²SCAN", "program": "dft", "energy_above_hull_meV_per_atom": 4, "magnetic_order": "none"}, "notes_on_the_results": {"notes": ["In μΩ cm, the resistivity is 1207 times the transport coupling, λ_tr, over the square of the plasma energy in eV, times 0.73 for how fully 300 K excites the phonons, and times 0.95 for the rest: the current favours the states that scatter least, and the bands change within kT of the Fermi level. The rise with temperature and the value at 77 K are by Ziman's formula, which at 77 K lay 10 to 80% above the full Boltzmann equation in our tests.", "The wire is a square one along a, the best of three directions at right angles, whose walls scatter every electron diffusely. Wires in other directions may differ: in our two tests on cubic metals, they gave up to 7% more in NiAl, and about twice as much in ReO₃.", "The mean free path isn't scaled to the converged plasma energy, and its convergence with the mesh for the Fermi surface wasn't checked. With an eighth of the points on the mesh for the Fermi surface, the resistivity comes out within 1%, and the wire's differs by 1%. The density of states on the mesh for the Fermi surface is 4% below the converged one, so λ is probably about as much too low. The figure that is given for the states at the Fermi level is the converged one, and not the mesh's. The phonons' own mesh wasn't refined. At q = (0, 0, 0.5) and q = (0.5, 0, 0.5) in the reciprocal axes of the cell that is given, where a distortion would double the primitive cell, the phonons are merely interpolated, so an instability there could be missed."]}, "run_times": {"this_property": ["r²SCAN single point, 2 runs (12 atoms): 5 s (128 k-points) and 7 s (867 k-points) on 4 vCPUs (Intel Xeon 6975P-C).", "r²SCAN relaxation, 2 runs (12 atoms): 16 s (867 k-points, 4 steps) and 24 s (507 k-points, 7 steps) on 4 vCPUs.", "r²SCAN DFPT electron–phonon coupling with its ground state, Boltzmann resistivity and Eliashberg equations (12 atoms, 432 k-points, 16-point q-mesh, 8,192-point fine k- and q-mesh): 18 min on 60 vCPUs (AMD EPYC).", "Together these used 18 vCPU-hours."]}}